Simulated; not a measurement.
{"material": "amorphous Al₆₇Hf₁₇La₁₆ oxynitride with 42% N", "family": "amorphous high-κ oxides", "design": {"base": "Al", "second": "La", "second_percent": 16, "third": "Hf", "third_percent": 17, "fourth": null, "fourth_percent": 0, "nitrogen": 42}, "nominal_atomic_percent": {"Al": 29.01, "Hf": 7.36, "La": 6.93, "N": 23.82, "O": 32.89}, "method": "One cell of this glass, which learned potentials quenched from the melt and DFT then relaxed. One cell's values scatter about the glass's. Springs kept the hot anions from pairing. So fast a quench leaves more disorder than a real glass has, and the composition may really crystallise or unmix. VASP then calculated the cells in r²SCAN+rVV10 at one k-point, without spin. A learned potential proposes how the ions follow a strain or a field, and directions in which it slides are pinned. That can leave one cell's modulus a fifth too high. The moduli are Voigt's averages, an upper bound. Neighbours are counted within 1.32 times the cation's usual distance to its three nearest anions, and their means are over the cations. The mean bond length averages each kind of bond's median. The formation energy is from the elements' crystals and molecules, with no correction. The electrons' responses are plain r²SCAN's. The spectrum is of independent electrons on a finer mesh, with the empty bands raised by HSE06's shift. Tauc's line is fitted where α is 30,000 to 200,000 per cm, and no gap is given where it ends well below the cells' lowest transitions. The index is at 633 nm, from ε∞ in a finite field, with that spectrum's dispersion.", "check_against_measurements": {"summary": "Against measurements on dense films and bulk glasses of oxides and oxynitrides, this method's mean error, and its root-mean-square error in a change, were: density 1% low and 5% (45 cases); Young's modulus 18% low and 21% (29 cases); index 1% high and 3% (34 cases); dielectric constant κ 3% low and 37% (76 cases); Tauc gap 13% low and 23% (31 cases, and 1 with no value). Over amorphous materials of all sorts, they were 1% high and 2% for 50 bond lengths, and 1% high and 13% for 53 coordination numbers. No formation energy or thermal conductivity was compared.", "properties": {"density": {"bar": "met", "least_change_taken_as_resolved": "12%"}, "Young's modulus": {"bar": "missed, with an error in a change of 21% (23% among films), against a bar of 11% and 64% for predicting no change", "least_change_taken_as_resolved": "26%"}, "refractive index": {"bar": "missed, with an error in a change of 4.1% among films, against a bar of 3.5% and 19% for predicting no change", "least_change_taken_as_resolved": "7%"}, "dielectric constant κ": {"bar": "missed, with an error in a change of 37% (45% among films), against a bar of 15% and 90% for predicting no change", "least_change_taken_as_resolved": "57%"}, "Tauc gap": {"bar": "missed, with an error in a change of 23%, against a bar of 9% and 39% for predicting no change", "least_change_taken_as_resolved": "26%"}, "mean bond length": {"bar": "missed, with an error in a change of 2.7% among films, against a bar of 2% and 22% for predicting no change", "least_change_taken_as_resolved": "4%"}, "mean coordination number": {"bar": "missed, with an error in a change of 13% (15% among films), against a bar of 10% and 69% for predicting no change", "least_change_taken_as_resolved": "17%"}}}, "atoms_in_the_cell": {"Al": 28, "Hf": 7, "La": 7, "N": 23, "O": 32}, "density_g_per_cm3": 5.131, "youngs_modulus_gpa": 138.205, "mean_coordination": 4.762, "mean_bond_length_angstrom": 2.058, "formation_energy_ev_per_atom": -2.522, "static_dielectric_constant": 14.866, "refractive_index": 2.065, "tauc_gap_ev": 4.097, "bulk_modulus_gpa": 125.129, "shear_modulus_gpa": 52.513, "electronic_dielectric_constant": 4.101, "hse06_gap_between_levels_at_gamma_ev": 3.792, "failures": [], "structure_from_the_learned_potential": {"cubic_cell_side_angstrom": 10.743, "positions_angstrom": {"Al": [[4.105, 9.458, 10.494], [1.544, 1.267, 6.714], [4.705, 5.504, 3.714], [10.236, 3.557, 2.533], [2.997, 3.788, 7.033], [0.306, 0.946, 3.536], [8.86, 1.336, 1.424], [2.637, 9.93, 4.982], [5.824, 3.892, 8.878], [8.026, 10.573, 3.96], [3.19, 5.256, 9.113], [8.436, 3.081, 7.727], [1.192, 9.304, 7.492], [9.888, 8.545, 5.361], [5.933, 3.628, 5.786], [6.495, 7.887, 9.211], [4.59, 1.34, 7.54], [5.629, 5.418, 0.621], [10.237, 9.024, 2.337], [4.756, 8.359, 4.074], [4.937, 6.27, 6.771], [2.05, 7.796, 9.839], [9.716, 6.343, 1.185], [4.382, 9.18, 7.512], [8.211, 4.075, 0.168], [8.432, 2.366, 4.622], [5.633, 0.175, 5.06], [9.541, 0.516, 6.822]], "Hf": [[2.248, 6.71, 5.399], [3.622, 2.289, 10.584], [10.687, 3.881, 5.815], [9.421, 6.111, 4.175], [6.134, 2.698, 2.385], [2.974, 9.838, 2.1], [7.243, 8.598, 6.389]], "La": [[0.706, 0.002, 10.168], [6.844, 8.198, 1.774], [0.455, 3.934, 9.94], [9.738, 7.065, 8.312], [3.095, 2.744, 3.979], [7.312, 0.285, 9.633], [2.191, 6.442, 1.865]], "N": [[8.03, 8.618, 8.471], [3.173, 5.682, 7.162], [4.659, 4.656, 10.025], [4.818, 6.774, 5.005], [3.602, 0.313, 0.449], [1.894, 5.991, 10.142], [5.412, 3.882, 4.07], [2.778, 8.437, 3.95], [0.668, 8.566, 9.044], [8.832, 10.018, 5.66], [0.397, 0.22, 7.633], [2.69, 8.502, 0.698], [9.54, 2.991, 0.879], [8.603, 7.173, 5.752], [6.806, 4.196, 1.261], [6.333, 9.268, 4.545], [6.818, 1.354, 4.22], [0.499, 5.722, 5.206], [5.487, 10.615, 6.97], [1.737, 2.972, 6.052], [9.269, 4.007, 4.12], [9.275, 1.187, 3.247], [5.559, 7.748, 7.611]], "O": [[7.572, 3.661, 9.203], [0.565, 8.168, 6.314], [6.531, 6.752, 10.564], [8.582, 1.367, 8.063], [5.831, 4.76, 7.25], [8.463, 6.553, 2.402], [9.9, 4.103, 7.697], [2.932, 0.953, 7.762], [4.456, 2.772, 6.438], [7.553, 3.134, 6.2], [9.805, 1.945, 5.784], [2.645, 3.56, 8.748], [10.449, 8.034, 3.774], [7.084, 1.29, 1.15], [4.228, 2.704, 1.733], [5.839, 9.231, 10.29], [2.832, 9.194, 6.586], [2.884, 5.286, 3.896], [1.675, 2.229, 0.039], [0.096, 5.223, 2.027], [4.784, 6.145, 2.04], [10.54, 7.874, 1.057], [0.914, 2.572, 3.11], [1.353, 0.419, 4.967], [4.815, 9.032, 2.373], [3.922, 0.306, 4.393], [0.807, 10.342, 2.368], [9.254, 5.538, 10.433], [9.337, 0.148, 0.18], [8.547, 9.503, 2.582], [3.454, 8.808, 9.005], [5.251, 2.131, 9.009]]}}, "structure_relaxed_by_dft": {"cubic_cell_side_angstrom": 10.725, "positions_angstrom": {"Al": [[4.085, 9.448, 10.474], [1.545, 1.253, 6.707], [4.696, 5.507, 3.698], [10.212, 3.546, 2.521], [2.992, 3.777, 7.034], [0.301, 0.95, 3.549], [8.838, 1.317, 1.435], [2.619, 9.901, 4.96], [5.817, 3.888, 8.868], [7.996, 10.541, 3.96], [3.193, 5.256, 9.107], [8.443, 3.063, 7.716], [1.227, 9.273, 7.476], [9.887, 8.503, 5.361], [5.926, 3.612, 5.782], [6.487, 7.883, 9.188], [4.582, 1.33, 7.534], [5.63, 5.432, 0.625], [10.22, 9.018, 2.331], [4.744, 8.352, 4.049], [4.912, 6.257, 6.755], [2.052, 7.779, 9.836], [9.684, 6.338, 1.181], [4.377, 9.157, 7.505], [8.19, 4.058, 0.156], [8.415, 2.356, 4.626], [5.614, 0.182, 5.047], [9.53, 0.491, 6.809]], "Hf": [[2.238, 6.718, 5.394], [3.613, 2.296, 10.561], [10.676, 3.864, 5.795], [9.388, 6.09, 4.161], [6.119, 2.698, 2.385], [2.982, 9.87, 2.104], [7.231, 8.575, 6.377]], "La": [[0.723, 10.702, 10.177], [6.83, 8.22, 1.752], [0.459, 3.946, 9.94], [9.712, 7.066, 8.366], [3.098, 2.75, 3.97], [7.301, 0.286, 9.627], [2.157, 6.474, 1.899]], "N": [[8.01, 8.645, 8.457], [3.145, 5.674, 7.149], [4.66, 4.666, 10.013], [4.788, 6.775, 4.999], [3.612, 0.336, 0.42], [1.892, 5.979, 10.143], [5.411, 3.888, 4.065], [2.766, 8.424, 3.903], [0.675, 8.532, 9.013], [8.831, 9.98, 5.637], [0.403, 0.19, 7.619], [2.658, 8.529, 0.7], [9.507, 2.976, 0.877], [8.599, 7.142, 5.773], [6.788, 4.185, 1.256], [6.326, 9.262, 4.531], [6.807, 1.356, 4.228], [0.508, 5.698, 5.153], [5.474, 10.585, 6.951], [1.739, 2.958, 6.048], [9.248, 3.992, 4.105], [9.253, 1.188, 3.251], [5.552, 7.728, 7.596]], "O": [[7.564, 3.643, 9.179], [0.609, 8.138, 6.28], [6.552, 6.744, 10.532], [8.575, 1.345, 8.05], [5.803, 4.749, 7.237], [8.43, 6.546, 2.392], [9.917, 4.073, 7.705], [2.927, 0.941, 7.762], [4.446, 2.753, 6.421], [7.548, 3.132, 6.202], [9.786, 1.94, 5.79], [2.669, 3.548, 8.753], [10.425, 8.01, 3.76], [7.064, 1.274, 1.166], [4.204, 2.726, 1.737], [5.813, 9.214, 10.254], [2.852, 9.159, 6.552], [2.884, 5.275, 3.856], [1.658, 2.223, 0.035], [0.085, 5.213, 2.008], [4.802, 6.178, 2.039], [10.507, 7.868, 1.045], [0.914, 2.573, 3.104], [1.348, 0.414, 4.962], [4.813, 9.052, 2.357], [3.902, 0.296, 4.35], [0.81, 10.329, 2.373], [9.226, 5.529, 10.413], [9.326, 0.126, 0.2], [8.531, 9.49, 2.578], [3.434, 8.789, 8.988], [5.248, 2.129, 8.997]]}}, "run_times": ["melt and quench on the learned potential PET-MAD-S 1.6 (with VASP's single points, to correct its pressure), 6 runs (97 to 104 atoms): 4,842 to 6,782 s each on 4 vCPUs (AMD EPYC).", "r²SCAN+rVV10 relaxation in VASP, 6 runs (97 to 104 atoms): 264 to 4,671 s each on 16 vCPUs (AMD EPYC, Intel Xeon).", "r²SCAN response to a field in VASP, 4 runs (97 to 104 atoms): 1,424 to 2,160 s each on 16 vCPUs (AMD EPYC, Intel Xeon).", "r²SCAN+rVV10 force constants in VASP, 4 runs (97 to 104 atoms): 690 to 1,166 s each on 16 vCPUs (AMD EPYC, Intel Xeon).", "r²SCAN+rVV10 elastic constants in VASP, 6 runs (97 to 104 atoms): 778 to 1,535 s each on 16 vCPUs (AMD EPYC, Intel Xeon).", "HSE06 levels in VASP, 4 runs (97 to 104 atoms): 163 to 283 s each on 16 vCPUs (AMD EPYC, Intel Xeon).", "r²SCAN optical spectrum in VASP, 4 runs (97 to 104 atoms): 782 to 1,055 s each on 16 vCPUs (AMD EPYC)."]}